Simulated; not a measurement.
{"formula": "Pt3CrTe8", "space_group": "C2/m", "property": "magnetic moments under pressure", "method": {"name": "r²SCAN+rVV10, from cells of slightly less and more volume with the shape and atoms relaxed, at 0 K", "program": "dft", "known_error": "In our tests of r²SCAN on three strongly magnetic metals, the net moment's fall with pressure was within 12% of the measured one in two of them, but three times too small in YFe₂, and in 29 crystals whose d ln m/d ln V was 1 or more, another meta-GGA found no magnetic order in half, and typically differed by a factor of two in the rest."}, "notes": ["Its molecules, chains or layers are only weakly bound to one another, so the modulus, and any slope per GPa, is rough.", "The values leave out spin–orbit coupling.", "The remaining notes are on the crystal's structure and ground state.", "r²SCAN+rVV10 can give a metal moments that are too large, or that the real one lacks, and can choose the wrong order."], "structure": {"cell": {"a": 10.961, "b": 8.033, "c": 8.848, "beta": 128.17}, "sites": [["Pt", "2a", 0, 0, 0], ["Pt", "4f", 0.25, 0.25, 0.5], ["Cr", "2b", 0, 0.5, 0], ["Te", "4i", 0.2069, 0, 0.6664], ["Te", "4i", 0.2899, 0, 0.3335], ["Te", "8j", 0.0443, 0.2488, 0.8322]], "relaxed_in": "r²SCAN+rVV10", "starting_structure": "a calculated one from the Alexandria database"}, "values": {"log_moment_slope_with_log_volume": 0.31, "hydrostatic_bulk_modulus_GPa": 39.9}, "ground_state": {"method": "r²SCAN+rVV10", "program": "dft", "energy_above_hull_meV_per_atom": 2, "magnetic_order": "antiferromagnetic"}, "notes_on_the_results": {"notes": ["With 2% less and more volume (steps of 0.02 in ln V), and the shape and atoms relaxed, in the same magnetic order, the pressure changes by +0.87 and −0.73 GPa, which is a bulk modulus of 39.9 GPa. Each 1% of volume changes a by 0.82%, b by 0.10% and c by 0.35%, and the angles too.", "The integral of the spin density's size, which is 0.35 μB per atom, changes by −0.62% when squeezed and by +0.64% when stretched, so d ln m/d ln V is 0.31."]}, "run_times": {"this_property": ["r²SCAN+rVV10 relaxation in a fixed cell, 7 runs (24 atoms, 144 k-points, spin-polarised): from 2.3 min (3 steps) to 5.2 min (4 steps) on 16 vCPUs (Intel Xeon), summing to 27 min."]}}